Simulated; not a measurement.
{"material": "amorphous SiO₂/largely crystalline HfO₂ with an oxide layer of 75% Pb and 25% Th", "family": "dipole layers between amorphous silica and largely crystalline hafnia", "design": {"dopant": "Pb", "codopant": "Th", "share": 25}, "added_cations_1e14_per_cm2": {"Pb": 5.44, "Th": 1.81}, "method": "Learned potentials made this structure. NEP89 quenched the two films, and PET-MAD relaxed them, and then, with every mass set to 25 u, melted the middle of the stack at 5000 K, held it at 3200 K for 4.5 ps, cooled it to 1400 K in 9 ps and then to 100 K, and relaxed it. r²SCAN at 500 eV (PAW, Γ point, dipole correction) then relaxed it for up to 12 steps, towards 0.12 eV/Å. Atoms tagged 0 stayed where the potentials put them, and those tagged 2 moved as one body. The undoped stacks' and crystalline oxides' values were calculated beforehand in the DFT code, with the same PAW files. A threshold shift is the vacuum step of a blank, which is the same stack with a layer of HfO₂, less this stack's.", "check_against_measurements": "This method missed its check: for six elements, differences between mean shifts were 0.32 V off, where 0.25 was allowed and predicting no change gives 0.44. That supports a large change's direction, and not its size. The other quantities are unchecked. No measured shift was compared for Pb. No measured shift was compared for Th.", "limits": "There is no silicon channel, gate metal or fixed charge, and the layer was put at the interface by hand. The potentials have no explicit long-range electrostatics. PET-MAD's energies favour large dipoles more than r²SCAN's do, so it probably exaggerates differences between layers. The slab's free faces can set its gap. The melt's height is fixed by an assumed volume for each oxide, which the added thickness mostly repeats.", "note": "This is one small glass. Its step scatters from glass to glass by 0.6 to 1.2 V, depending on the layer, so only the mean of many is a prediction. A state's shares are as the DFT code divides it among the atoms, and another division would give other shares.", "zero_of_the_shifts": "The blank only adds HfO₂ to HfO₂, which should shift nothing, yet its vacuum step lies 0.26 ± 0.05 V from that of the stack with no layer, for an unknown cause. So the zero of these shifts is unsure by about that much, and those from the blank were mostly more negative than the measured ones.", "threshold_shift_of_all_cells_V": {"mean": -0.705, "standard_error": 0.078, "cells": 128, "mean_from_the_stack_with_no_layer": -0.44}, "r2SCAN": {"vacuum_step_hafnia_less_silica_eV": -0.942, "slab_gap_eV": 3.226, "highest_filled_state_shares": {"O": 0.69, "Si": 0.02, "Hf": 0.02, "Pb": 0.27, "Th": 0.0}, "lowest_empty_state_shares": {"O": 0.39, "Si": 0.05, "Hf": 0.01, "Pb": 0.55, "Th": 0.0}, "threshold_shift_V": -0.034, "largest_force_left_eV_per_angstrom": 0.102, "dopants": {"Pb": {"effective_coordination_number": 2.96, "oxygen_bond_angstrom": 2.257, "share_of_its_oxygens_on_Si": 0.4, "share_of_its_oxygens_on_Hf": 0.6}, "Th": {"effective_coordination_number": 5.93, "oxygen_bond_angstrom": 2.349, "share_of_its_oxygens_on_Si": 0.0, "share_of_its_oxygens_on_Hf": 1.0}}, "Si_O_Si_bridges": 45, "oxygens_on_one_Si": 6, "O_O_bonds": 0}, "structure_from_the_learned_potentials": {"cell_angstrom": [10.5, 10.5, 30.0], "elements": "O O O O O O Si O Si Si Si O O O O O Si Si Si O O O O O O Si Si Si O O O Si O O O O Si O O O O Si O O O O Si Si O O Si Si O O Si O O O O O Si Si Si Si O O O Si O O O Si O O Hf O O Hf O Hf O O O Hf O Hf O O O O Hf O Hf Hf Hf Hf O O O O O O Hf O O O Hf O Hf O O O O Hf O O Hf Hf O O O Hf O O Hf O Hf O O O Hf Hf O O O Hf Hf O O O O Hf O O Pb O O O O Pb Th O O Pb O Pb O Pb O O Th Pb", "tags": "101110011011010001010010011000100001011110010000100011110011111001010101211122122221221112212111211211222111121122221212211221122111221221112221111111111111111111", "positions_angstrom": [[7.806, 2.234, 10.369], [5.072, 6.774, 6.576], [5.807, 6.021, 9.993], [8.11, 1.706, 13.049], [1.01, 8.373, 12.02], [7.881, 7.636, 6.239], [1.552, 8.604, 6.582], [3.587, 7.447, 13.419], [4.263, 5.426, 9.85], [4.148, 9.952, 6.414], [6.72, 9.67, 10.708], [3.551, 6.432, 10.903], [2.979, 3.093, 6.483], [3.56, 2.213, 12.485], [3.766, 5.393, 8.306], [9.77, 1.144, 8.671], [4.413, 2.364, 6.715], [3.26, 8.908, 14.163], [8.202, 1.289, 9.075], [4.216, 3.92, 10.45], [1.189, 4.68, 8.065], [5.832, 3.13, 6.407], [1.622, 0.513, 12.063], [2.469, 7.542, 7.446], [9.342, 5.638, 5.518], [0.656, 6.832, 11.608], [3.228, 0.676, 12.0], [9.357, 4.074, 5.965], [6.7, 7.83, 8.431], [0.802, 9.751, 7.445], [0.988, 6.639, 10.023], [0.252, 5.694, 8.926], [4.373, 0.968, 5.867], [9.897, 6.681, 7.926], [2.63, 5.498, 5.983], [7.382, 8.131, 10.968], [3.447, 0.871, 8.868], [6.382, 0.364, 11.734], [0.579, 9.825, 9.982], [6.008, 2.998, 12.165], [9.66, 6.509, 12.067], [7.42, 2.819, 6.687], [1.883, 1.278, 8.685], [4.13, 4.822, 12.874], [0.444, 3.66, 5.877], [4.423, 2.023, 8.303], [1.805, 4.212, 6.608], [0.62, 0.262, 8.684], [5.306, 8.92, 10.248], [3.784, 10.035, 8.007], [9.432, 7.019, 6.386], [6.34, 7.835, 6.853], [3.796, 10.072, 13.045], [9.77, 4.719, 9.745], [6.213, 7.584, 9.92], [1.653, 5.894, 12.523], [8.34, 2.939, 5.279], [7.462, 1.465, 7.62], [9.519, 3.079, 19.048], [3.723, 0.618, 10.453], [4.452, 3.464, 11.996], [8.991, 0.363, 13.553], [3.24, 6.183, 12.497], [3.541, 6.37, 7.031], [8.438, 3.956, 7.363], [7.64, 10.334, 9.56], [2.795, 9.296, 5.709], [7.09, 1.834, 11.819], [5.598, 9.187, 6.289], [9.65, 10.326, 12.139], [0.24, 7.899, 5.842], [0.581, 9.867, 11.583], [7.878, 3.132, 22.703], [3.804, 1.395, 21.082], [2.505, 6.452, 20.661], [6.2, 6.946, 19.45], [7.878, 10.133, 22.704], [4.04, 1.378, 23.2], [1.288, 4.771, 20.914], [1.374, 6.627, 24.296], [7.922, 1.38, 24.66], [10.406, 6.629, 22.902], [10.405, 3.129, 22.904], [7.941, 3.094, 20.545], [2.669, 4.878, 24.672], [1.375, 3.127, 24.296], [0.435, 5.898, 17.307], [0.482, 0.329, 17.426], [6.609, 1.511, 20.832], [7.922, 4.88, 24.659], [6.629, 3.127, 24.29], [3.343, 8.38, 20.822], [9.292, 4.878, 23.188], [2.6, 3.261, 20.472], [2.414, 5.656, 17.332], [7.701, 10.237, 20.563], [0.228, 1.378, 24.716], [3.899, 4.899, 21.084], [0.844, 6.918, 19.677], [5.482, 1.377, 24.721], [1.771, 4.094, 18.59], [0.665, 9.76, 19.836], [1.375, 10.127, 24.296], [0.228, 4.879, 24.718], [2.628, 6.631, 22.714], [8.473, 0.326, 18.772], [10.49, 4.993, 19.221], [9.151, 4.895, 21.014], [5.196, 1.338, 19.349], [10.404, 10.127, 22.905], [1.394, 1.665, 20.313], [3.515, 10.462, 18.906], [5.153, 10.128, 22.908], [6.628, 6.626, 24.289], [2.669, 1.381, 24.673], [5.481, 8.376, 24.721], [5.362, 4.822, 19.283], [9.292, 1.378, 23.188], [9.152, 1.329, 21.061], [2.627, 3.132, 22.713], [7.879, 6.631, 22.703], [7.813, 6.519, 20.568], [9.066, 8.083, 16.759], [2.67, 8.38, 24.67], [4.041, 8.377, 23.199], [8.595, 8.389, 20.945], [7.471, 6.865, 17.19], [5.482, 4.877, 24.721], [7.921, 8.379, 24.658], [8.705, 6.145, 18.778], [2.447, 10.326, 20.586], [10.337, 1.097, 19.15], [0.227, 8.376, 24.718], [5.153, 3.127, 22.908], [6.657, 4.76, 20.799], [6.629, 10.126, 24.29], [9.292, 8.377, 23.188], [6.002, 5.336, 17.427], [5.771, 0.968, 17.458], [5.923, 9.803, 19.79], [5.153, 6.627, 22.907], [4.04, 4.877, 23.2], [2.627, 10.134, 22.714], [4.16, 3.141, 19.14], [1.486, 0.864, 15.44], [4.236, 9.001, 15.444], [1.75, 9.225, 14.639], [8.085, 9.61, 14.047], [6.705, 3.082, 18.881], [5.531, 4.626, 15.365], [4.574, 8.461, 18.425], [6.316, 8.47, 17.069], [2.478, 7.747, 17.383], [9.188, 7.603, 14.414], [7.453, 6.296, 15.308], [8.331, 5.015, 11.223], [9.979, 0.914, 14.659], [7.732, 1.991, 17.195], [3.455, 5.058, 15.845], [3.685, 6.147, 18.933], [0.399, 8.389, 17.879], [6.085, 10.135, 15.444]]}, "structure_after_r2SCAN": {"cell_angstrom": [10.5, 10.5, 30.0], "elements": "O O O O O O Si O Si Si Si O O O O O Si Si Si O O O O O O Si Si Si O O O Si O O O O Si O O O O Si O O O O Si Si O O Si Si O O Si O O O O O Si Si Si Si O O O Si O O O Si O O Hf O O Hf O Hf O O O Hf O Hf O O O O Hf O Hf Hf Hf Hf O O O O O O Hf O O O Hf O Hf O O O O Hf O O Hf Hf O O O Hf O O Hf O Hf O O O Hf Hf O O O Hf Hf O O O O Hf O O Pb O O O O Pb Th O O Pb O Pb O Pb O O Th Pb", "tags": "101110011011010001010010011000100001011110010000100011110011111001010101211122122221221112212111211211222111121122221212211221122111221221112221111111111111111111", "positions_angstrom": [[7.824, 2.247, 10.351], [5.072, 6.774, 6.576], [5.868, 6.021, 9.985], [8.306, 1.843, 12.995], [1.141, 8.397, 12.0], [7.881, 7.636, 6.239], [1.552, 8.604, 6.582], [3.725, 7.497, 13.352], [4.324, 5.421, 9.84], [4.148, 9.952, 6.414], [6.791, 9.663, 10.748], [3.611, 6.433, 10.878], [2.979, 3.093, 6.483], [3.617, 2.247, 12.455], [3.766, 5.393, 8.306], [9.77, 1.144, 8.671], [4.413, 2.364, 6.715], [3.595, 8.958, 14.143], [8.202, 1.289, 9.075], [4.321, 3.918, 10.442], [1.189, 4.68, 8.065], [5.832, 3.13, 6.407], [1.712, 0.526, 12.038], [2.469, 7.542, 7.446], [9.342, 5.638, 5.518], [0.762, 6.848, 11.615], [3.314, 0.709, 11.972], [9.357, 4.074, 5.965], [6.7, 7.83, 8.431], [0.802, 9.751, 7.445], [1.021, 6.62, 10.02], [0.252, 5.694, 8.926], [4.373, 0.968, 5.867], [9.897, 6.681, 7.926], [2.63, 5.498, 5.983], [7.463, 8.122, 10.958], [3.447, 0.871, 8.868], [6.557, 0.344, 11.822], [0.593, 9.826, 9.977], [6.082, 2.981, 12.19], [9.777, 6.556, 12.118], [7.42, 2.819, 6.687], [1.883, 1.278, 8.685], [4.227, 4.843, 12.866], [0.444, 3.66, 5.877], [4.423, 2.023, 8.303], [1.805, 4.212, 6.608], [0.62, 0.262, 8.684], [5.368, 8.924, 10.306], [3.784, 10.035, 8.007], [9.432, 7.019, 6.386], [6.34, 7.835, 6.853], [3.948, 10.12, 12.966], [9.738, 4.759, 9.752], [6.262, 7.589, 9.936], [1.764, 5.923, 12.533], [8.34, 2.939, 5.279], [7.462, 1.465, 7.62], [10.37, 3.509, 19.068], [3.794, 0.636, 10.427], [4.54, 3.488, 12.004], [9.229, 0.565, 13.566], [3.355, 6.207, 12.49], [3.541, 6.37, 7.031], [8.438, 3.956, 7.363], [7.65, 10.336, 9.56], [2.795, 9.296, 5.709], [7.194, 1.854, 11.834], [5.598, 9.187, 6.289], [9.757, 10.33, 12.182], [0.24, 7.899, 5.842], [0.673, 9.879, 11.574], [8.732, 3.56, 22.716], [4.63, 1.82, 21.109], [3.347, 6.864, 20.678], [7.114, 7.373, 19.327], [8.731, 10.561, 22.716], [4.893, 1.806, 23.213], [2.13, 5.187, 20.947], [2.228, 7.056, 24.308], [8.775, 1.808, 24.673], [11.26, 7.058, 22.914], [11.259, 3.557, 22.916], [8.789, 3.501, 20.542], [3.522, 5.306, 24.684], [2.228, 3.556, 24.308], [1.272, 6.367, 17.313], [1.187, 0.736, 17.362], [7.461, 1.918, 20.895], [8.775, 5.308, 24.671], [7.482, 3.555, 24.302], [4.174, 8.803, 20.836], [10.145, 5.307, 23.2], [3.436, 3.682, 20.492], [3.256, 6.14, 17.368], [8.54, 10.646, 20.607], [1.082, 1.806, 24.729], [4.751, 5.312, 21.09], [1.688, 7.337, 19.711], [6.336, 1.805, 24.734], [2.636, 4.57, 18.621], [1.479, 10.199, 19.807], [2.228, 10.555, 24.309], [1.081, 5.307, 24.73], [3.482, 7.059, 22.727], [9.299, 0.695, 18.802], [11.333, 5.421, 19.245], [9.999, 5.336, 21.018], [6.029, 1.743, 19.428], [11.258, 10.556, 22.917], [2.231, 2.094, 20.281], [4.323, 10.89, 18.966], [6.006, 10.556, 22.921], [7.482, 7.055, 24.302], [3.523, 1.809, 24.685], [6.335, 8.805, 24.734], [6.197, 5.183, 19.26], [10.145, 1.806, 23.201], [10.009, 1.749, 21.056], [3.48, 3.56, 22.725], [8.733, 7.06, 22.715], [8.672, 6.94, 20.562], [9.767, 8.48, 16.741], [3.523, 8.808, 24.682], [4.894, 8.806, 23.211], [9.444, 8.805, 20.966], [8.184, 7.3, 17.258], [6.335, 5.306, 24.733], [8.774, 8.807, 24.67], [9.588, 6.63, 18.786], [3.24, 10.756, 20.613], [11.16, 1.522, 19.137], [1.081, 8.805, 24.73], [6.006, 3.556, 22.921], [7.517, 5.184, 20.747], [7.482, 10.555, 24.303], [10.146, 8.806, 23.2], [6.859, 5.612, 17.416], [6.522, 1.206, 17.546], [6.754, 10.195, 19.893], [6.007, 7.055, 22.919], [4.893, 5.306, 23.212], [3.48, 10.562, 22.726], [4.991, 3.533, 19.153], [1.892, 1.087, 15.257], [4.788, 9.004, 15.209], [2.149, 9.314, 14.805], [8.339, 9.899, 14.254], [7.534, 3.39, 18.898], [6.334, 5.109, 15.307], [5.391, 8.911, 18.52], [6.94, 8.831, 16.949], [3.278, 8.232, 17.52], [9.719, 7.977, 14.456], [8.123, 6.681, 15.361], [8.419, 5.083, 11.347], [10.335, 1.16, 14.526], [8.457, 2.167, 17.164], [4.293, 5.605, 15.868], [4.564, 6.579, 18.955], [1.147, 8.756, 17.875], [6.36, 10.504, 15.344]]}, "run_times": ["melt and quench of 2 cells with the learned potential PET-MAD, 64 runs (162 atoms): 2,107 to 6,017 s each on 4 vCPUs (AMD EPYC, Intel Xeon).", "r²SCAN relaxation, 128 runs (162 atoms): 150 to 1,161 s each on 16 vCPUs (AMD EPYC, Intel Xeon).", "HSE06 single point, 4 runs (162 atoms): 513 to 1,019 s each on 16 vCPUs (AMD EPYC, Intel Xeon)."]}